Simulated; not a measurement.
{"formula": "Cu2SnS3", "space_group": "Cc", "property": "formation and cohesive energy", "units": {"formation energy": "eV per atom", "cohesive energy": "eV per atom"}, "notes": ["The measured volume is a single paper's, mostly at room temperature, and other papers' can differ from it by 1 or 2%.", "These energies are for 0 K, without zero-point motion, and without spin–orbit coupling unless their method names it.", "The starting structure is a measured one from the Crystallography Open Database, with 12 atoms in the primitive cell.", "A method without structure_from relaxed the crystal itself. Its time sums all of its runs on this crystal, with any search of magnetic orders. A method with structure_from starts from that ground state, whose runs its time leaves out, and so does one with relaxed_again_from, which then relaxes the crystal by its own method. Runs on elements and free atoms, which many crystals share, are mostly left out too. Machines differ, so like runs' times can differ severalfold. K-points are counted before symmetry."], "calculated": {"the local density approximation": [{"method": "LDA", "program": "our DFT code", "notes": ["Its PAW files were made for PBE, and in tests two programs' LDA formation energies typically differed by 0.01 eV per atom, and by 0.02 in oxides."], "values": {"formation energy": -0.381}, "vCPU_hours": 0.38, "longest_run": "Our DFT code, LDA single point (12 atoms, 448 k-points): 27 s on 16 vCPUs (Intel Xeon)"}], "GGAs": [{"method": "BLYP", "program": "our DFT code", "values": {"formation energy": -0.356}, "vCPU_hours": 0.58, "longest_run": "Our DFT code, BLYP relaxation (12 atoms, 180 k-points, 8 steps): 68 s on 16 vCPUs (Intel Xeon)"}, {"method": "PBE", "program": "VASP 6.6.1", "values": {"formation energy": -0.333}}, {"method": "PBE", "program": "our DFT code", "values": {"formation energy": -0.335}, "vCPU_hours": 0.54, "longest_run": "Our DFT code, PBE relaxation (12 atoms, 180 k-points, 6 steps): 37 s on 16 vCPUs (Intel Xeon)"}, {"method": "PBEsol", "program": "our DFT code", "values": {"formation energy": -0.358}, "vCPU_hours": 0.48, "longest_run": "Our DFT code, PBEsol single point (12 atoms, 448 k-points): 45 s on 16 vCPUs (Intel Xeon)"}, {"method": "PBEsol", "program": "VASP 6.6.1", "values": {"formation energy": -0.356}}, {"method": "revPBE", "program": "our DFT code", "values": {"formation energy": -0.285}, "vCPU_hours": 0.49, "longest_run": "Our DFT code, revPBE single point with band energies (12 atoms, 192 k-points, bands at 223 k-points): 42 s on 16 vCPUs (Intel Xeon)"}, {"method": "RPBE", "program": "our DFT code", "values": {"formation energy": -0.281}, "vCPU_hours": 0.52, "longest_run": "Our DFT code, RPBE relaxation (12 atoms, 180 k-points, 6 steps): 37 s on 16 vCPUs (Intel Xeon)"}], "GGAs with dispersion forces": [{"method": "BEEF-vdW", "program": "VASP 6.6.1", "values": {"formation energy": -0.338}}, {"method": "optB86b-vdW", "program": "VASP 6.6.1", "values": {"formation energy": -0.364}}, {"method": "optB88-vdW", "program": "VASP 6.6.1", "values": {"formation energy": -0.391}}, {"method": "PBE+D3", "program": "our DFT code", "values": {"formation energy": -0.329}, "vCPU_hours": 0.48, "longest_run": "Our DFT code, PBE+D3 single point (12 atoms, 448 k-points): 35 s on 16 vCPUs (Intel Xeon)"}, {"method": "rev-vdW-DF2", "program": "VASP 6.6.1", "values": {"formation energy": -0.374}}, {"method": "revPBE+D3", "program": "our DFT code", "values": {"formation energy": -0.293}, "vCPU_hours": 0.4, "longest_run": "Our DFT code, revPBE+D3 single point (12 atoms, 448 k-points): 31 s on 16 vCPUs (Intel Xeon)"}, {"method": "rVV10", "program": "VASP 6.6.1", "values": {"formation energy": -0.371}}, {"method": "vdW-DF-cx", "program": "VASP 6.6.1", "values": {"formation energy": -0.35}}, {"method": "vdW-DF2", "program": "VASP 6.6.1", "values": {"formation energy": -0.412}}, {"method": "vdW-DF3-opt2", "program": "VASP 6.6.1", "values": {"formation energy": -0.375}}], "meta-GGAs": [{"method": "LAK", "program": "VASP 6.6.1", "values": {"formation energy": -0.469}}, {"method": "MS2", "program": "VASP 6.6.1", "values": {"formation energy": -0.278}}, {"method": "OFR2", "program": "VASP 6.6.1", "notes": ["In our tests this functional took one or more elements, which it isn't run on, to energies that seem too low by over 0.1 eV per atom. A compound could do the same."], "values": {"formation energy": -0.373}}, {"method": "r²SCAN", "program": "our DFT code", "values": {"formation energy": -0.422, "cohesive energy": 3.74}, "vCPU_hours": 0.53, "longest_run": "Our DFT code, r²SCAN single point with band energies (12 atoms, 192 k-points, bands at 277 k-points): 22 s on 16 vCPUs (AMD EPYC)"}, {"method": "r²SCAN", "program": "VASP 6.6.1", "values": {"formation energy": -0.427, "cohesive energy": 3.72}}, {"method": "r²SCAN", "program": "ABINIT 10.8.3", "values": {"formation energy": -0.424}}, {"method": "r²SCAN+D3", "program": "our DFT code", "values": {"formation energy": -0.415}, "vCPU_hours": 0.63, "longest_run": "Our DFT code, r²SCAN+D3 single point (12 atoms, 448 k-points): 36 s on 16 vCPUs (Intel Xeon)"}, {"method": "r²SCAN+D4", "program": "our DFT code", "values": {"formation energy": -0.425}, "vCPU_hours": 0.62, "longest_run": "Our DFT code, r²SCAN+D4 single point with band energies (12 atoms, 192 k-points, bands at 277 k-points): 49 s on 16 vCPUs (Intel Xeon)"}, {"method": "r²SCAN+rVV10", "program": "our DFT code", "values": {"formation energy": -0.426, "cohesive energy": 3.92}, "vCPU_hours": 0.6, "longest_run": "Our DFT code, r²SCAN+rVV10 single point with band energies (12 atoms, 192 k-points, bands at 277 k-points): 23 s on 16 vCPUs (AMD EPYC)"}, {"method": "SCAN", "program": "VASP 6.6.1", "values": {"formation energy": -0.397}}, {"method": "r²SCAN+rVV10, corrected for spin–orbit coupling", "program": "our DFT code", "structure_from": "r²SCAN+rVV10", "spin_orbit_shift_from": {"formation energy": "r²SCAN+rVV10+SOC in our DFT code"}, "values": {"formation energy": -0.423}, "vCPU_hours": 1.7, "longest_run": "Our DFT code, r²SCAN+rVV10+SOC single point with density of states (12 atoms, 84 k-points, 672-point k-mesh for the density of states): 4.8 min on 16 vCPUs (Intel Xeon)"}, {"method": "r²SCAN, corrected for spin–orbit coupling", "program": "our DFT code", "structure_from": "r²SCAN", "spin_orbit_shift_from": {"formation energy": "r²SCAN+SOC in our DFT code"}, "values": {"formation energy": -0.419}, "vCPU_hours": 1.7, "longest_run": "Our DFT code, r²SCAN+SOC single point with density of states (12 atoms, 84 k-points, 672-point k-mesh for the density of states): 6.0 min on 16 vCPUs (Intel Xeon)"}], "hybrid functionals": [{"method": "B3LYP", "program": "our DFT code", "values": {"formation energy": -0.445}, "vCPU_hours": 6.1, "longest_run": "Our DFT code, B3LYP single point (12 atoms, 63 k-points, spin-polarised): 5.0 min on 16 vCPUs (AMD EPYC)"}, {"method": "HSE06", "program": "our DFT code", "values": {"formation energy": -0.438}, "vCPU_hours": 9.2, "longest_run": "Our DFT code, HSE06 single point (12 atoms, 63 k-points): 8.8 min on 16 vCPUs (Intel Xeon)"}, {"method": "HSE06+D3", "program": "our DFT code", "values": {"formation energy": -0.427}, "vCPU_hours": 6.0, "longest_run": "Our DFT code, HSE06+D3 single point (12 atoms, 63 k-points): 5.7 min on 16 vCPUs (Intel Xeon)"}, {"method": "HSEsol", "program": "our DFT code", "values": {"formation energy": -0.457}, "vCPU_hours": 16, "longest_run": "Our DFT code, HSEsol relaxation (12 atoms, 63 k-points, 6 steps): 27 min on 16 vCPUs (Intel Xeon)"}, {"method": "PBE0", "program": "our DFT code", "values": {"formation energy": -0.445}, "vCPU_hours": 7.4, "longest_run": "Our DFT code, PBE0 single point (12 atoms, 63 k-points, spin-polarised): 11 min on 16 vCPUs (Intel Xeon)"}, {"method": "r²SCAN0", "program": "our DFT code", "values": {"formation energy": -0.508}, "vCPU_hours": 6.4, "longest_run": "Our DFT code, r²SCAN0 single point (12 atoms, 63 k-points, spin-polarised): 11 min on 16 vCPUs (AMD EPYC)"}, {"method": "r²SCANh", "program": "our DFT code", "values": {"formation energy": -0.454}, "vCPU_hours": 4.3, "longest_run": "Our DFT code, r²SCANh single point (12 atoms, 63 k-points, spin-polarised): 3.6 min on 16 vCPUs (AMD EPYC)"}, {"method": "HSE06, corrected for spin–orbit coupling", "program": "our DFT code", "structure_from": "HSE06", "spin_orbit_shift_from": {"formation energy": "r²SCAN+SOC in our DFT code"}, "values": {"formation energy": -0.435}, "vCPU_hours": 7.8, "longest_run": "Our DFT code, r²SCAN+SOC single point with density of states (12 atoms, 100 k-points, 800-point k-mesh for the density of states): 7.7 min on 16 vCPUs (Intel Xeon)"}]}, "without_a_value": [{"methods": ["AM05 in VASP"], "why": "It ran, and gave no value of this that we count. Its report says: Elemental S couldn't be calculated in AM05, so there is no formation energy."}, {"methods": ["revTPSS in VASP"], "why": "Our set-up doesn't run it."}, {"methods": ["r²SCAN-L in VASP"], "why": "Our set-up doesn't run it."}]}